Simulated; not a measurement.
{"formula": "Rb2NaPuO4", "space_group": "P2/m", "property": "magnetic ground state among collinear orders", "method": {"name": "r²SCAN+U (U = 1 eV on Pu)", "program": "dft", "known_error": "Our tests don't give its error for the magnetic order of a compound of Np or Pu, and it can choose the wrong order, or give one to a crystal that really has none."}, "notes": ["The moments are spins alone, and a site's is that within a sphere whose radius is about 0.4 of its atom's shortest bond.", "A label such as O1 counts that element's sites, in the structure's order.", "The values with spin–orbit coupling rest on a further run, with no atom moved and the spins started along c. All the others leave it out. A small change in an actinide's spin doesn't show that the coupling matters little.", "The moments on plutonium are the spins alone, without the orbital moment, which opposes the spin and is usually as large or larger. The real moments on plutonium, and their order, may be quite different, or they may vanish."], "caution": "Some of these results are doubtful; see the notes after them.", "structure": {"cell": {"a": 5.983, "b": 3.56, "c": 6.72, "beta": 107.44}, "sites": [["Rb", "1a", 0, 0, 0], ["Rb", "1e", 0.5, 0.5, 0], ["Na", "1f", 0, 0.5, 0.5], ["Pu", "1g", 0.5, 0, 0.5], ["O", "2m", 0.2865, 0, 0.6742], ["O", "2n", 0.2922, 0.5, 0.3165]], "relaxed_in": "r²SCAN+U (U = 1 eV on Pu)", "starting_structure": "a calculated one from the Alexandria database"}, "values": {"magnetic_order": "antiferromagnetic", "kind_of_order_is_decided_in_this_method": true, "net_moment_μB_per_formula_unit": 0.0, "site_moments_μB": {"Pu": [2.72, -2.72], "O1": [0.15, -0.15]}, "with_spin_orbit": {"sizes_of_spin_moments_μB": {"Pu": 2.57, "O": {"from": 0.0, "to": 0.13}}}, "without_it_on_the_same_k_points": {"sizes_of_spin_moments_μB": {"Pu": 2.72, "O": {"from": 0.0, "to": 0.15}}}, "list_of_orders": [{"order": "the ground state's order (spins opposed in all of the Pu–Pu pairs at 3.57 Å, none at 5.98 Å and all at 6.72 Å)", "energy_meV_per_magnetic_atom": -6.9}, {"order": "spins opposed in all of the Pu–Pu pairs at 3.57 Å, all at 5.98 Å and none at 6.72 Å", "energy_meV_per_magnetic_atom": -6.8}, {"order": "spins opposed in all of the Pu–Pu pairs at 3.57 Å, none at 5.98 Å and none at 6.72 Å", "energy_meV_per_magnetic_atom": -6.8}, {"order": "spins opposed in all of the Pu–Pu pairs at 3.57 Å, all at 5.98 Å and all at 6.72 Å", "energy_meV_per_magnetic_atom": -6.6}, {"order": "parallel spins", "energy_meV_per_magnetic_atom": 0}]}, "ground_state": {"method": "r²SCAN+U", "program": "dft", "energy_above_hull_meV_per_atom": 1}, "notes_on_the_results": {"notes": ["By their coarse meshes of k-points, the list's energies can be several meV off.", "Spins are opposed in all of the Pu–Pu pairs at 3.56 Å. The spins form alternating (011) layers, 3.1 Å apart.", "This is the lowest state found from ten collinear starts. The list's distances and energies, per Pu, are from rougher runs with fewer k-points, on the structure relaxed from parallel spins. With the two compared states relaxed and with the full k-points, this state lies 7.3 meV per Pu below parallel spins. The list leaves out further states, from −2.9 up.", "The electrons with a U may settle in several states, and this is the lowest that a search found in this cell."]}}